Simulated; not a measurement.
{"material": "amorphous Bi₆₉Si₁₆Nb₁₅ oxide", "family": "optical oxide films and glasses", "design": {"base": "Bi", "second": "Nb", "second_percent": 15, "third": "Si", "third_percent": 16, "fourth": null, "fourth_percent": 0}, "nominal_atomic_percent": {"Bi": 25.27, "Nb": 5.49, "O": 63.37, "Si": 5.86}, "method": "The learned potential PET-MAD-S 1.6 cooled 6 melts of about 101 atoms (starting temperature 3400 to 4200 K) at 76 to 93 K/ps, with its pressure corrected to DFT's, to 45% of their starting temperature, and then to 300 K in a few ps. r²SCAN+rVV10 then relaxed each glass's atoms and volume at 0 K. Springs kept the hot anions from pairing. So fast a quench leaves more disorder than a real glass has, and the composition may really crystallise or unmix. VASP then calculated the cells in r²SCAN+rVV10 at one k-point, without spin. A cell counts as relaxed if no force is over 0.15 eV/Å. A learned potential proposes how the ions follow a strain or a field, and directions in which it slides are pinned. That can leave one cell's modulus a fifth too high. The moduli are Voigt's averages, an upper bound. Neighbours are counted within 1.32 times the cation's usual distance to its three nearest anions, and their means are over the cations. The mean bond length averages each kind of bond's median. The formation energy is from the elements' crystals and molecules, whose runs had their own cutoff and k-meshes, with no correction. The electrons' responses are plain r²SCAN's. ε∞ and the Born charges are from our DFT code, by perturbation theory on a 3×3×3 mesh, and the ions' part of κ from its r²SCAN+rVV10 forces at one k-point. For the charges and the ions' part, our DFT code first relaxed each cell's atoms and volume again, in r²SCAN+rVV10. ε∞, the other values and any relaxed structure shown are of the cells as VASP had relaxed them. The spectrum is VASP's, of independent electrons on a 2×2×2 mesh, with the empty bands raised by HSE06's shift. Tauc's line is fitted where α is 30,000 to 200,000 per cm, and no gap is given where it ends well below the cells' lowest transitions. The index is at 633 nm, from our DFT code's ε∞, with that spectrum's dispersion.", "check_against_measurements": {"summary": "Against measurements on dense films and bulk glasses of oxides and oxynitrides, this method's mean error, and its root-mean-square error in a change, were: density 1% low and 5% (45 cases); Young's modulus 18% low and 21% (29 cases); index 1% high and 3% (34 cases); dielectric constant κ 3% low and 37% (76 cases); Tauc gap 13% low and 23% (31 cases, and 1 with no value). Over amorphous materials of all sorts, they were 1% high and 2% for 50 bond lengths, and 1% high and 13% for 53 coordination numbers. No formation energy or thermal conductivity was compared. Those cases had ε∞, the Born charges and the forces from VASP, so the index and κ with our DFT code's haven't been compared with measurements.", "properties": {"density": {"bar": "met", "least_change_taken_as_resolved": "12%"}, "Young's modulus": {"bar": "missed, with an error in a change of 21% (23% among films), against a bar of 11% and 64% for predicting no change", "least_change_taken_as_resolved": "26%"}, "refractive index": {"bar": "missed, with an error in a change of 4.1% among films, against a bar of 3.5% and 19% for predicting no change", "least_change_taken_as_resolved": "7%"}, "dielectric constant κ": {"bar": "missed, with an error in a change of 37% (45% among films), against a bar of 15% and 90% for predicting no change", "least_change_taken_as_resolved": "57%"}, "Tauc gap": {"bar": "missed, with an error in a change of 23%, against a bar of 9% and 39% for predicting no change", "least_change_taken_as_resolved": "26%"}, "mean bond length": {"bar": "missed, with an error in a change of 2.7% among films, against a bar of 2% and 22% for predicting no change", "least_change_taken_as_resolved": "4%"}, "mean coordination number": {"bar": "missed, with an error in a change of 13% (15% among films), against a bar of 10% and 69% for predicting no change", "least_change_taken_as_resolved": "17%"}}}, "density_g_per_cm3": {"mean": 7.144, "standard_error": 0.075, "cells": 6}, "youngs_modulus_gpa": {"mean": 49.384, "standard_error": 2.927, "cells": 6}, "refractive_index": {"mean": 2.235, "standard_error": 0.026, "cells": 4}, "static_dielectric_constant": {"mean": 26.616, "standard_error": 2.042, "cells": 4}, "tauc_gap_ev": {"mean": 3.479, "standard_error": 0.078, "cells": 4}, "mean_coordination": {"mean": 5.239, "standard_error": 0.068, "cells": 6}, "mean_bond_length_angstrom": {"mean": 2.174, "standard_error": 0.005, "cells": 6}, "formation_energy_ev_per_atom": {"mean": -1.923, "standard_error": 0.007, "cells": 6}, "reuss_lower_bound_on_youngs_modulus_gpa": 43.563, "neighbours": {"Bi": {"O": {"number": 5.431, "median_distance_angstrom": 2.312}}, "Nb": {"O": {"number": 5.697, "median_distance_angstrom": 1.978}}, "O": {"Bi": {"number": 2.164, "median_distance_angstrom": 2.312}, "Nb": {"number": 0.49, "median_distance_angstrom": 1.978}, "Si": {"number": 0.375, "median_distance_angstrom": 1.633}}, "Si": {"O": {"number": 4.0, "median_distance_angstrom": 1.633}}}, "spectrum": {"note": "Near and below the gap it includes the defect states that so fast a quench leaves.", "photon_energy_ev": [2.5, 3.0, 3.5, 4.0, 4.5, 5.0, 5.5, 6.0, 6.5], "epsilon_2": [0.0, 0.0, 0.009, 0.603, 1.883, 3.403, 4.717, 5.84, 6.186]}, "notes_on_the_results": {"remarks": ["HSE06's highest filled and lowest empty levels at Γ, which may be a defect's, lie 3.54, 3.86, 3.43, 3.59 eV apart in the cells. It puts the six levels on each side of the gap 0.79 eV further apart, on average, than r²SCAN does.", "Tauc's line is fitted to the cells' mean r²SCAN spectrum of independent electrons, raised by that much, where α is 30,000 to 200,000 cm⁻¹. α first reaches 10,000 cm⁻¹ at 3.80 eV and 100,000 cm⁻¹ at 4.30 eV.", "The cells' own indices are 2.187, 2.308, 2.210, 2.234, and those cells' mean density is 7.184 g/cm³."]}, "run_times": ["r²SCAN response to a field in our DFT code, 8 runs (98 to 104 atoms): 35 to 45 s each on one H100.", "r²SCAN+rVV10 relaxation in our DFT code, 4 runs (98 to 104 atoms): 116 to 273 s each on 8 vCPUs (AMD EPYC, Intel Xeon).", "r²SCAN+rVV10 force constants in our DFT code, along moves proposed by the learned potential PET-MAD-S 1.6, 4 runs (98 to 104 atoms): 218 to 520 s each on 8 vCPUs (AMD EPYC, Intel Xeon)."]}